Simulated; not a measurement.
{"formula": "SrGeN2", "space_group": "I-42d", "property": "electronic permittivity and Born charges", "method": {"name": "HSE06 perturbation theory, with the ions held, on the structure from r²SCAN", "program": "dft", "known_error": "In our tests of HSE06 on 19 crystals without moments, the electronic permittivity was typically 2% from the measured one, and at worst 35% too low."}, "notes": ["The indices and the reflectance, at normal incidence, hold well below the gap and above the vibrations, and the polarisability is by Clausius and Mossotti's relation. A single permittivity is a mean over directions, and the single index and the reflectance follow from the mean electronic permittivity. The principal indices are listed lowest first, and the birefringence is their spread.", "Tensors have x along a and y in the plane of a and b, and a Born tensor is that of the atom at its site's listed position, with a row for each direction of the field.", "The structure's stability wasn't tested in HSE06.", "The remaining notes are on the crystal's structure and ground state.", "The gap in r²SCAN is typically 20 to 30% too narrow, by our tests."], "structure": {"cell": {"a": 5.646, "c": 7.19}, "sites": [["Sr", "4a", 0, 0, 0], ["Ge", "4b", 0, 0, 0.5], ["N", "8d", 0.3499, 0.25, 0.125]], "relaxed_in": "r²SCAN", "starting_structure": "a calculated one from the Open Quantum Materials Database"}, "values": {"electronic_permittivity": 5.03, "refractive_index": 2.24, "principal_refractive_indices": [2.176, 2.276, 2.276], "birefringence": 0.1, "reflectance_below_the_gap": 0.147, "electronic_polarisability_Å3_per_formula_unit": 7.84, "electronic_permittivity_tensor": [[5.18, 0, 0], [0, 5.18, 0], [0, 0, 4.73]], "born_charges_e": [{"site": "Sr", "mean": 2.45, "tensor": [[2.53, -0.03, 0], [0.03, 2.53, 0], [0, 0, 2.28]]}, {"site": "Ge", "mean": 3.14, "tensor": [[3.37, -0.53, 0], [0.53, 3.37, 0], [0, 0, 2.7]]}, {"site": "N", "mean": -2.8, "tensor": [[-2.62, 0, 0], [0, -3.28, 0.38], [0, 0.65, -2.49]]}]}, "ground_state": {"method": "r²SCAN", "program": "dft", "energy_above_hull_meV_per_atom": 23, "magnetic_order": "none"}, "notes_on_the_results": {"notes": ["The remaining notes are on the crystal's structure and ground state.", "The crystal lies 23 meV per atom above another structure of this formula, one from Alexandria in space group C2/c."]}, "run_times": {"this_property": ["HSE06 single point (8 atoms, 3×3×3 k-mesh): 10 s on 16 vCPUs (Intel Xeon).", "HSE06 DFPT permittivity and Born charges with their ground state (8 atoms, 3×3×3 k-mesh, further k-points of its own for the field's response): 31 s on 16 vCPUs (Intel Xeon).", "Together these used 11 vCPU-minutes."]}}